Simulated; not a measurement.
{"formula": "Ta3NbAu", "space_group": "P-1", "property": "orbital make-up of the electronic states", "method": {"name": "r²SCAN, with Löwdin's projections of the states", "program": "our DFT code", "known_error": "In our tests on 61 crystals, our DFT code and VASP agreed within 0.05 eV on a centre and 1 point on a share nine times in ten, but another choice of orbitals often changes a share by 10 to 60% of itself, and typically moves a centre by 0.1 eV, or by 0.3 for an early metal's d and 0.7 for a metal's p."}, "notes": ["Our DFT code projects the states on free atoms' orbitals, made orthogonal by Löwdin's method, and our own script averages over energy, so counts and shares are approximate.", "A shell's centre is the mean energy of the middle 80% of its filled states, over all its element's atoms, and its marks are the means around their 10% and 90% points. Its count includes its share of the bonds, so a formally empty shell has one too.", "Energies are from the Fermi level, and states are counted down to −12 eV, or −17 for Ta 5d and Nb 4d. A shell may have gaps between its marks, so its centre is a mean and needn't be a level. Weight in a distant band can pull a mark far out, and the centre too.", "Densities of states are of both spins, and are converged to about 5%, except beside narrow peaks and in dips. Those at the Fermi level are averaged over about 0.1 eV, so beside a steep edge they take in its tail.", "The rest of the states lies in shells that aren't named, such as most elements' outer s, or in no orbital, as between the atoms. Most metals' empty p shells aren't projected on, so their neighbours' counts and shares take in part of that weight.", "These states are calculated without spin–orbit coupling, which would split Au 5d and Ta 5d."], "values": {"filled_shells": {"Ta 5d": {"electrons_per_atom": 4.0, "centre_eV": -1.97, "lower_mark_eV": -4.8, "upper_mark_eV": -0.4}, "Nb 4d": {"electrons_per_atom": 4.3, "centre_eV": -1.98, "lower_mark_eV": -4.7, "upper_mark_eV": -0.5}, "Au 5d": {"electrons_per_atom": 9.4, "centre_eV": -5.58, "lower_mark_eV": -6.3, "upper_mark_eV": -3.5}}, "states_at_the_fermi_level_per_eV_per_atom": 0.89, "mean_states_per_eV_per_atom_in_ranges_from_the_fermi_level": {"−1.5 to 0 eV": 1.09, "−0.3 to 0 eV": 0.91, "0 to 0.3 eV": 0.82, "0 to 1.5 eV": 0.65}, "shares_at_the_fermi_level_percent": {"Ta 5d": 61, "Nb 4d": 20, "Au 5d": 5, "the rest": 14}, "states_at_the_fermi_level_per_eV_per_atom_of_its_element": {"Ta 5d": 0.9, "Nb 4d": 0.92, "Au 5d": 0.21}}, "structure": {"cell": {"a": 5.414, "b": 5.59, "c": 7.193, "alpha": 67.27, "beta": 76.81, "gamma": 62.57}, "sites": [["Ta", "2i", 0.0404, 0.2488, 0.4055], ["Ta", "2i", 0.1439, 0.7431, 0.1983], ["Ta", "2i", 0.2426, 0.2555, 0.0134], ["Nb", "2i", 0.3499, 0.754, 0.8004], ["Au", "2i", 0.452, 0.2511, 0.614]], "relaxed_in": "r²SCAN", "starting_structure": "a calculated one from the Alexandria database"}, "ground_state": {"method": "r²SCAN", "program": "our DFT code", "energy_above_hull_meV_per_atom": 88, "magnetic_order": "none"}, "notes_on_the_results": {"notes": ["Within 1.5 eV of the Fermi level the density of states, per eV and atom and averaged over about 0.1 eV, is highest (1.34) at the lower end of that range. Within 1.5 eV of the Fermi level it is lowest (0.43) at +1.35 eV."]}, "run_times": {"this_property": ["Our DFT code, r²SCAN single point with density of states (10 atoms, 384 k-points, 1,960-point k-mesh for the density of states): 90 s on 16 vCPUs (AMD EPYC)."]}}